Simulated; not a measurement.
{"formula": "PbCu2O2", "space_group": "C2/c", "property": "the band gap in LAK, TASK, mTASK or HLE17, semilocal stand-ins for a hybrid", "method": {"name": "a meta-GGA made for gaps, starting from the crystal as relaxed in r²SCAN", "program": "VASP 6.6.1", "settings": {"functional": "HLE17"}, "run_in": "HLE17", "in_general": "Each meta-GGA is self-consistent on the ground state's structure and magnetic order, without spin–orbit coupling. Against measured gaps, our mean signed errors for s–p semiconductors and for insulators over 4.5 eV were: TASK +0.1 and −0.5 eV, mTASK +0.4 and +0.5, LAK −0.2 and −2.4, HLE17 −0.3 and −1.7, and r²SCAN −0.6 and −2.5. All were low for oxides with empty d shells, and TASK averaged −0.7 in oxides and fluorides. VASP gives the levels, and our own scripts find the band edges. Any check in GPAW calls Libxc through a wrapper of our own for LAK and HLE17, and makes some of its PAW files afresh.", "caveats": ["HLE17's authors scaled its exchange and correlation empirically, partly to match semiconductors' measured band gaps, and this crystal may have been among those used."]}, "structure": {"cell": {"a": 8.125, "b": 8.349, "c": 6.013, "beta": 132.51}, "sites": [["Pb", "4e", 0, 0.3769, 0.25], ["Cu", "4a", 0, 0, 0], ["Cu", "4c", 0.25, 0.25, 0], ["O", "8f", 0.1709, 0.1803, 0.2074]], "relaxed_in": "r²SCAN", "starting_structure": "a measured one from the Crystallography Open Database"}, "values": {"band_gap_in_HLE17_in_eV": 1.25, "excess_of_the_least_direct_gap_over_the_band_gap_in_HLE17_in_eV": 0.08}, "notes_on_the_results": {"notes": ["Band gap in HLE17, by VASP, on the structure that r²SCAN gave: 1.25 eV, indirect, from the zone-boundary point k = (0.5, 0.5, −0.5) to the zone-boundary point k = (0, 1, 0). The least direct gap is 1.33 eV, at the zone-boundary point k = (0, 1, 0). Here k is in the reciprocal axes of the conventional cell.", "Band gap in r²SCAN itself, by our DFT code in the ground state: 0.85 eV, indirect, from the zone-boundary point k = (0.5, 0.5, −0.5) to the zone-boundary point k = (0, 1, 0)."]}, "run_times": {"this_calculation": ["VASP, HLE17 ground state and band-edge search (10 atoms, 5×5×5 k-mesh): 15 min on 16 vCPUs (Intel Xeon)."]}}